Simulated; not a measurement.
{"formula": "Nb12Ge3As", "space_group": "Pmmm", "property": "orbital make-up of the electronic states", "method": {"name": "r²SCAN, with Löwdin's projections of the states", "program": "our DFT code", "known_error": "In our tests on 61 crystals, our DFT code and VASP agreed within 0.05 eV on a centre and 1 point on a share nine times in ten, but another choice of orbitals often changes a share by 10 to 60% of itself, and typically moves a centre by 0.1 eV, or by 0.3 for an early metal's d and 0.7 for a metal's p."}, "notes": ["Our DFT code projects the states on free atoms' orbitals, made orthogonal by Löwdin's method, and our own script averages over energy, so counts and shares are approximate."], "values": {"filled_shells": null, "shares_at_the_fermi_level_percent": null}, "structure": {"cell": {"a": 5.141, "b": 5.146, "c": 10.278}, "sites": [["Nb", "2m", 0, 0.2528, 0], ["Nb", "2n", 0, 0.2502, 0.5], ["Nb", "2s", 0.5, 0, 0.1235], ["Nb", "2s", 0.5, 0, 0.3761], ["Nb", "4x", 0.2503, 0.5, 0.2505], ["Ge", "1f", 0.5, 0.5, 0], ["Ge", "2q", 0, 0, 0.2498], ["As", "1h", 0.5, 0.5, 0.5]], "relaxed_in": "r²SCAN", "starting_structure": "a calculated one, made by putting other elements into a structure from the Materials Project or the Crystallography Open Database and relaxing it with the learned potential PET-OMat"}, "ground_state": {"method": "r²SCAN", "program": "our DFT code", "energy_above_hull_meV_per_atom": 56, "magnetic_order": "none"}, "notes_on_the_results": {"notes": ["A run for this analysis departs from the ground state's: a moment differs by 0.20 μB. So one of the two isn't converged, or they are in different states. For that reason its figures, which follow, don't count as the crystal's values. Filled states per atom, of the shells that this analysis covers, with their centre, and in brackets their mean energies around the 10% and the 90% mark: Nb 4d, 4.3 electrons at −1.91 eV (−4.51 to −0.28); Ge 4s, 1.2 electrons at −9.28 eV (−9.68 to −6.58); Ge 4p, 2.9 electrons at −3.31 eV (−4.79 to −1.00); As 4s, 1.4 electrons at −12.07 eV (−12.24 to −9.07); As 4p, 3.5 electrons at −4.44 eV (−5.40 to −1.71). Energies are from the Fermi level, and states are counted down to −17 eV. A shell may have gaps between its marks, and a little weight in a distant band can pull either one far out.", "A run for this analysis departs from the ground state's: a moment differs by 0.20 μB. So one of the two isn't converged, or they are in different states. For that reason its figures, which follow, don't count as the crystal's values. States at the Fermi level, per eV and per atom of each element: Nb 4d 1.528, Ge 4s 0.045, Ge 4p 0.324, As 4s 0.041 and As 4p 0.170. So the states there are 85% Nb 4d, 1% Ge 4s, 5% Ge 4p, 1% As 4p and 9% in other orbitals. All the states, of both spins, per eV and atom: 1.344 at the Fermi level. Below it they average 1.419 over 0.3 eV and 1.006 over 1.5 eV, and above it 0.694 and 0.453. Within 1.5 eV of the Fermi level, and averaged over about 0.1 eV, that density is highest (1.47) at −0.10 eV, and stays above half of that from −0.93 to +0.13 eV. It is lowest (0.23) at +0.40 eV."]}, "run_times": {"this_property": ["Our DFT code, r²SCAN single point with density of states, 2 runs (16 atoms, 1,183-point k-mesh for the density of states, spin-polarised): 1.8 min (196 k-points) and 6.4 min (726 k-points) on 16 vCPUs."]}}